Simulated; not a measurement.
{"material": "amorphous SiO₂/largely crystalline HfO₂ with an oxide layer of 75% Y and 25% W", "family": "dipole layers between amorphous silica and largely crystalline hafnia", "design": {"dopant": "Y", "codopant": "W", "share": 25}, "added_cations_1e14_per_cm2": {"W": 1.81, "Y": 5.44}, "method": "Learned potentials made this structure. NEP89 quenched the two films, and PET-MAD relaxed them, and then, with every mass set to 25 u, melted the middle of the stack at 5000 K, held it at 3200 K for 4.5 ps, cooled it to 1400 K in 9 ps and then to 100 K, and relaxed it. r²SCAN at 500 eV (PAW, Γ point, dipole correction) then relaxed it for up to 12 steps, towards 0.12 eV/Å. Atoms tagged 0 stayed where the potentials put them, and those tagged 2 moved as one body. The undoped stacks' and crystalline oxides' values were calculated beforehand in the DFT code, with the same PAW files. A threshold shift is the vacuum step of a blank, which is the same stack with a layer of HfO₂, less this stack's.", "check_against_measurements": "This method missed its check: for six elements, differences between mean shifts were 0.32 V off, where 0.25 was allowed and predicting no change gives 0.44. That supports a large change's direction, and not its size. The other quantities are unchecked. No measured shift was compared for W. Measured with Y alone, in other stacks: −0.14 V for 0.1 nm of its oxide, and −0.22 V for 0.7 nm (Zheng et al., IEEE Transactions on Electron Devices, 2022).", "limits": "There is no silicon channel, gate metal or fixed charge, and the layer was put at the interface by hand. The potentials have no explicit long-range electrostatics. PET-MAD's energies favour large dipoles more than r²SCAN's do, so it probably exaggerates differences between layers. The slab's free faces can set its gap. The melt's height is fixed by an assumed volume for each oxide, which the added thickness mostly repeats.", "note": "This is one small glass. Its step scatters from glass to glass by 0.6 to 1.2 V, depending on the layer, so only the mean of many is a prediction. A state's shares are as the DFT code divides it among the atoms, and another division would give other shares.", "zero_of_the_shifts": "The blank only adds HfO₂ to HfO₂, which should shift nothing, yet its vacuum step lies 0.26 ± 0.05 V from that of the stack with no layer, for an unknown cause. So the zero of these shifts is unsure by about that much, and those from the blank were mostly more negative than the measured ones.", "threshold_shift_of_all_cells_V": {"mean": -0.401, "standard_error": 0.072, "cells": 128, "mean_from_the_stack_with_no_layer": -0.137}, "r2SCAN": {"vacuum_step_hafnia_less_silica_eV": -0.909, "slab_gap_eV": 3.963, "highest_filled_state_shares": {"O": 0.95, "Si": 0.0, "Hf": 0.04, "Y": 0.0, "W": 0.0}, "lowest_empty_state_shares": {"O": 0.39, "Si": 0.0, "Hf": 0.02, "Y": 0.07, "W": 0.52}, "threshold_shift_V": -0.146, "largest_force_left_eV_per_angstrom": 0.126, "dopants": {"W": {"effective_coordination_number": 4.55, "oxygen_bond_angstrom": 1.843, "share_of_its_oxygens_on_Si": 0.0, "share_of_its_oxygens_on_Hf": 0.12}, "Y": {"effective_coordination_number": 5.66, "oxygen_bond_angstrom": 2.282, "share_of_its_oxygens_on_Si": 0.48, "share_of_its_oxygens_on_Hf": 0.38}}, "Si_O_Si_bridges": 43, "oxygens_on_one_Si": 10, "O_O_bonds": 0}, "structure_from_the_learned_potentials": {"cell_angstrom": [10.5, 10.5, 30.0], "elements": "O Si O O O Si Si Si Si O O Si O O Si O O Si O O O Si O O O O O Si Si Si O O O O O Si O Si O Si O O O Si Si O O O Si Si O O Si O Si O O O O O O Si O O Si O O O O O O Si Hf O O Hf O Hf O Hf O O Hf O Hf O O O O O Hf Hf Hf O O Hf O O O Hf O Hf O Hf O O O O Hf Hf Hf Hf O Hf O O O Hf O O O O O Hf O Hf O O O O Hf O O O O Hf O O O O O Hf O O O O O Y Y W Y Y O W Y O O O O O O O O O Y O O", "tags": "00010110100001111010110111100011010001011100000110011110100001100101011122221121112222111111222122112222111122111222211221212211111221112122221111111111111111111111111", "positions_angstrom": [[9.705, 2.914, 5.445], [5.353, 4.503, 6.855], [2.316, 9.972, 5.969], [6.327, 4.029, 10.94], [0.91, 6.389, 7.785], [9.527, 7.276, 12.163], [6.802, 0.853, 13.096], [0.956, 6.766, 6.186], [2.132, 7.39, 11.684], [6.154, 0.969, 8.051], [7.594, 1.298, 5.883], [10.492, 2.656, 8.595], [0.578, 3.699, 7.499], [7.674, 8.896, 10.025], [4.447, 2.092, 11.522], [1.662, 7.362, 10.136], [2.026, 10.132, 10.34], [9.18, 1.547, 6.221], [4.759, 9.922, 10.266], [6.654, 5.392, 6.476], [1.158, 4.345, 11.89], [3.387, 9.981, 11.167], [1.204, 1.643, 8.973], [3.605, 0.789, 12.155], [9.212, 8.873, 12.202], [5.808, 2.062, 12.428], [9.441, 3.663, 12.657], [7.882, 5.614, 7.482], [3.874, 9.891, 6.506], [2.011, 6.292, 8.971], [0.695, 7.215, 12.458], [6.402, 6.434, 10.043], [5.508, 2.968, 6.338], [3.029, 6.058, 11.969], [10.183, 0.298, 5.872], [0.75, 9.684, 6.435], [4.953, 0.424, 5.803], [7.743, 7.31, 9.738], [9.308, 1.839, 7.82], [2.63, 4.636, 11.277], [9.849, 10.44, 10.152], [3.634, 3.47, 11.713], [0.666, 5.363, 5.363], [6.073, 1.426, 6.485], [3.725, 6.947, 6.668], [9.153, 5.271, 6.637], [5.13, 4.514, 8.476], [2.361, 4.866, 9.684], [0.02, 3.182, 11.542], [10.303, 4.247, 6.178], [4.221, 5.457, 6.211], [10.027, 3.332, 9.997], [0.81, 0.101, 9.41], [7.935, 1.756, 13.835], [6.318, 4.832, 9.589], [3.804, 10.355, 8.07], [0.512, 1.74, 11.987], [2.442, 7.147, 5.732], [4.506, 8.368, 6.431], [0.769, 9.697, 8.068], [0.193, 8.203, 5.969], [8.606, 9.811, 11.003], [0.265, 1.587, 16.402], [7.91, 7.113, 8.132], [4.909, 0.551, 9.02], [3.076, 8.659, 12.087], [7.689, 4.542, 8.703], [4.58, 1.88, 9.913], [3.37, 6.848, 8.265], [5.829, 10.414, 13.927], [9.0, 6.774, 10.682], [1.085, 0.154, 16.238], [0.896, 6.517, 24.199], [0.888, 2.515, 22.631], [0.896, 5.04, 22.815], [4.394, 1.263, 24.211], [7.78, 8.853, 18.917], [4.421, 2.158, 20.539], [2.646, 5.366, 24.631], [8.011, 7.662, 20.507], [2.67, 1.126, 20.735], [6.126, 8.625, 20.944], [6.144, 3.926, 23.105], [6.146, 0.115, 24.637], [0.893, 1.26, 24.21], [7.892, 10.294, 22.816], [2.613, 8.935, 20.952], [6.207, 3.619, 20.841], [0.785, 3.872, 18.904], [9.673, 1.2, 20.6], [6.142, 10.128, 19.392], [0.786, 7.604, 20.477], [7.895, 6.516, 24.201], [4.391, 7.764, 22.623], [0.894, 10.295, 22.809], [7.91, 2.178, 20.471], [2.643, 2.557, 24.585], [7.89, 2.516, 22.625], [9.636, 8.941, 20.872], [0.918, 2.303, 20.446], [6.147, 7.806, 24.579], [7.894, 1.265, 24.209], [4.395, 10.291, 22.822], [2.644, 3.925, 23.109], [6.157, 0.983, 20.916], [7.592, 6.029, 19.378], [1.098, 8.856, 18.896], [1.061, 1.033, 18.862], [6.144, 9.178, 23.107], [9.644, 9.181, 23.095], [0.949, 3.533, 16.719], [4.18, 7.603, 20.492], [4.973, 5.725, 16.795], [4.395, 6.511, 24.206], [2.638, 7.809, 24.576], [9.637, 2.561, 24.587], [7.89, 7.766, 22.616], [2.905, 4.842, 19.121], [2.428, 6.407, 20.394], [9.646, 5.371, 24.629], [4.394, 5.04, 22.816], [0.925, 3.388, 14.69], [9.645, 7.812, 24.566], [2.684, 10.263, 19.132], [4.391, 2.512, 22.626], [2.643, 9.177, 23.101], [10.483, 5.242, 16.332], [4.377, 3.491, 19.058], [1.508, 0.181, 14.642], [4.399, 8.855, 18.983], [9.463, 4.997, 19.543], [9.646, 0.117, 24.627], [6.145, 5.365, 24.629], [9.6, 6.371, 21.035], [0.033, 6.543, 18.815], [6.184, 4.536, 18.942], [2.64, 0.114, 24.63], [4.765, 5.912, 19.583], [7.894, 5.044, 22.814], [0.897, 7.766, 22.612], [6.141, 2.557, 24.58], [9.643, 3.928, 23.11], [8.064, 3.579, 18.961], [7.66, 0.898, 18.872], [1.823, 6.868, 15.167], [4.51, 0.822, 18.945], [2.615, 3.695, 20.881], [10.295, 1.663, 14.014], [9.635, 10.27, 18.889], [4.846, 3.856, 15.774], [0.425, 5.379, 14.088], [7.314, 3.842, 12.812], [2.689, 6.706, 17.62], [3.548, 6.647, 15.976], [0.649, 7.439, 17.023], [2.813, 4.016, 17.086], [4.213, 2.228, 15.335], [7.597, 0.327, 11.737], [9.686, 3.657, 21.02], [9.001, 6.316, 13.325], [4.164, 8.242, 15.499], [3.687, 5.154, 14.806], [2.56, 10.405, 16.931], [10.461, 9.54, 16.63], [3.831, 0.008, 14.88], [6.098, 4.16, 14.553], [5.979, 3.492, 17.13]]}, "structure_after_r2SCAN": {"cell_angstrom": [10.5, 10.5, 30.0], "elements": "O Si O O O Si Si Si Si O O Si O O Si O O Si O O O Si O O O O O Si Si Si O O O O O Si O Si O Si O O O Si Si O O O Si Si O O Si O Si O O O O O O Si O O Si O O O O O O Si Hf O O Hf O Hf O Hf O O Hf O Hf O O O O O Hf Hf Hf O O Hf O O O Hf O Hf O Hf O O O O Hf Hf Hf Hf O Hf O O O Hf O O O O O Hf O Hf O O O O Hf O O O O Hf O O O O O Hf O O O O O Y Y W Y Y O W Y O O O O O O O O O Y O O", "tags": "00010110100001111010110111100011010001011100000110011110100001100101011122221121112222111111222122112222111122111222211221212211111221112122221111111111111111111111111", "positions_angstrom": [[9.705, 2.914, 5.445], [5.353, 4.503, 6.855], [2.316, 9.972, 5.969], [6.328, 4.052, 10.942], [0.91, 6.389, 7.785], [9.489, 7.232, 12.147], [6.712, 0.858, 13.095], [0.956, 6.766, 6.186], [2.09, 7.382, 11.662], [6.154, 0.969, 8.051], [7.594, 1.298, 5.883], [10.492, 2.656, 8.595], [0.578, 3.699, 7.499], [7.633, 8.905, 10.039], [4.397, 2.087, 11.488], [1.665, 7.382, 10.106], [2.019, 10.122, 10.311], [9.18, 1.547, 6.221], [4.763, 9.932, 10.275], [6.654, 5.392, 6.476], [1.128, 4.264, 11.871], [3.367, 9.966, 11.145], [1.204, 1.643, 8.973], [3.538, 0.792, 12.124], [9.172, 8.83, 12.213], [5.774, 2.041, 12.34], [9.374, 3.599, 12.622], [7.882, 5.614, 7.482], [3.874, 9.891, 6.506], [2.011, 6.292, 8.971], [0.646, 7.165, 12.381], [6.37, 6.448, 10.011], [5.508, 2.968, 6.338], [2.977, 6.044, 11.949], [10.183, 0.298, 5.872], [0.75, 9.684, 6.435], [4.953, 0.424, 5.803], [7.716, 7.322, 9.73], [9.308, 1.839, 7.82], [2.587, 4.619, 11.266], [9.828, 10.4, 10.147], [3.608, 3.47, 11.688], [0.666, 5.363, 5.363], [6.073, 1.426, 6.485], [3.725, 6.947, 6.668], [9.153, 5.271, 6.637], [5.13, 4.514, 8.476], [2.325, 4.859, 9.675], [-0.037, 3.126, 11.525], [10.303, 4.247, 6.178], [4.221, 5.457, 6.211], [10.0, 3.33, 9.978], [0.788, 0.099, 9.412], [7.79, 1.793, 13.873], [6.318, 4.839, 9.586], [3.804, 10.355, 8.07], [0.425, 1.669, 11.94], [2.442, 7.147, 5.732], [4.506, 8.368, 6.431], [0.769, 9.697, 8.068], [0.193, 8.203, 5.969], [8.587, 9.79, 11.024], [0.052, 1.42, 16.358], [7.91, 7.113, 8.132], [4.909, 0.551, 9.02], [3.038, 8.651, 12.065], [7.689, 4.542, 8.703], [4.527, 1.881, 9.879], [3.37, 6.848, 8.265], [5.692, 10.445, 13.892], [8.968, 6.772, 10.652], [0.832, -0.038, 16.185], [0.617, 6.022, 24.128], [0.609, 2.02, 22.56], [0.617, 4.545, 22.744], [4.115, 0.768, 24.14], [7.525, 8.407, 18.851], [4.161, 1.659, 20.486], [2.367, 4.871, 24.56], [7.746, 7.222, 20.442], [2.389, 0.652, 20.644], [5.852, 8.155, 20.863], [5.864, 3.431, 23.034], [5.867, -0.38, 24.566], [0.613, 0.765, 24.14], [7.613, 9.798, 22.746], [2.333, 8.458, 20.864], [5.935, 3.146, 20.809], [0.54, 3.435, 18.835], [9.378, 0.744, 20.541], [5.874, 9.674, 19.314], [0.518, 7.167, 20.384], [7.616, 6.021, 24.13], [4.112, 7.268, 22.552], [0.615, 9.8, 22.738], [7.628, 1.73, 20.399], [2.364, 2.062, 24.514], [7.61, 2.021, 22.554], [9.366, 8.48, 20.807], [0.622, 1.839, 20.378], [5.868, 7.311, 24.508], [7.614, 0.769, 24.138], [4.116, 9.796, 22.751], [2.365, 3.429, 23.038], [5.893, 0.496, 20.856], [7.323, 5.587, 19.337], [0.767, 8.47, 18.829], [0.755, 0.607, 18.802], [5.865, 8.683, 23.036], [9.364, 8.686, 23.024], [0.754, 3.357, 16.625], [3.912, 7.171, 20.4], [4.685, 5.91, 16.196], [4.116, 6.016, 24.135], [2.359, 7.314, 24.505], [9.358, 2.065, 24.516], [7.611, 7.271, 22.545], [2.655, 4.338, 19.156], [2.171, 5.966, 20.275], [9.366, 4.876, 24.558], [4.114, 4.545, 22.745], [0.813, 3.182, 14.623], [9.366, 7.316, 24.495], [2.401, 9.847, 19.021], [4.112, 2.017, 22.555], [2.364, 8.682, 23.03], [10.292, 5.024, 16.188], [4.142, 3.001, 19.018], [1.247, 0.03, 14.581], [4.134, 8.428, 18.921], [9.208, 4.566, 19.467], [9.366, -0.379, 24.556], [5.865, 4.869, 24.558], [9.349, 5.917, 20.945], [-0.18, 6.092, 18.711], [5.926, 4.106, 18.918], [2.36, -0.381, 24.559], [4.478, 5.491, 19.403], [7.615, 4.548, 22.743], [0.617, 7.27, 22.542], [5.862, 2.062, 24.509], [9.363, 3.433, 23.039], [7.778, 3.14, 18.872], [7.364, 0.476, 18.793], [1.409, 6.96, 14.99], [4.252, 0.376, 18.873], [2.342, 3.196, 20.843], [10.128, 1.526, 13.948], [9.345, 9.86, 18.818], [4.402, 3.95, 15.542], [0.409, 5.217, 14.0], [7.234, 3.875, 12.843], [2.453, 6.929, 17.341], [3.174, 6.811, 15.713], [0.283, 7.206, 16.926], [2.575, 3.982, 17.106], [3.812, 2.28, 15.184], [7.617, 0.317, 11.799], [9.404, 3.199, 20.931], [8.964, 6.231, 13.271], [3.802, 8.374, 15.128], [3.014, 5.062, 14.71], [2.301, 10.213, 16.873], [10.199, 9.355, 16.571], [3.585, 0.062, 14.693], [5.634, 4.165, 14.288], [5.515, 3.673, 16.964]]}, "run_times": ["melt and quench of 2 cells with the learned potential PET-MAD, 64 runs (167 atoms): 2,083 to 6,681 s each on 4 vCPUs (AMD EPYC, Intel Xeon).", "r²SCAN relaxation, 128 runs (167 atoms): 107 to 625 s each on 16 vCPUs (AMD EPYC, Intel Xeon).", "HSE06 single point, 4 runs (167 atoms): 434 to 575 s each on 16 vCPUs (AMD EPYC)."]}